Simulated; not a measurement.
{"series": "Guests put into the same voids of amorphous Ru₇₂B₂₈, in which only the guest changes", "guest": "B", "host": "amorphous Ru₇₂B₂₈", "what": "One extra B atom, put in turn into each cell's roomiest void and the roomiest that lies 4.5 Å or more from that, and the lowest way that was found out of the place in which it comes to rest. That can be the site of a host atom, which it has pushed away. These are single hops, often uphill or with neighbours moving too, and not a path across the film.", "method": "Plane-wave PAW DFT in our DFT code, in neutral cells at the host's own lattice, with a Gaussian smearing of 0.1 eV and no vibrational terms. r²SCAN relaxed the atoms to about 0.025 eV/Å, and ran climbing-image elastic bands to 0.06, at the one k-point (¼, ¼, ¼) and without the program's default test that a top has only one unstable direction. Its energies are single points with a search for lower electronic states, on a shifted 2×2×2 mesh, with a smooth cutoff centred on 510 eV, and are extrapolated to no smearing. PBEsol and RPBE have the same structures, scaled to the host's volume in that functional, with no relaxation or search of their own, so a very low barrier can come out negative. They start from r²SCAN's state, or for a foreign guest from V to Ni afresh, with a moment on it.", "search": "The learned potential PET-MAD-S 1.6 let the guest fall, up to six times, to any lower state that it found within 2 Å or behind a barrier under 0.3 eV. It then pulled it in up to 16 directions until it rested in a well 2 Å or more away, and relaxed up to six of those paths. r²SCAN ran up to four of the lowest. From r²SCAN's start, another learned potential then made bands to up to 32 points around the guest, and r²SCAN ran up to three of the lowest. Where r²SCAN met a lower start, both searches proposed again from there, for up to six rounds in all. r²SCAN's lowest band from the last start that moves the guest 1.8 Å or more is given, with any that ends in a well preferred.", "definitions": "The solution energy is the cell's with the guest, less the host's and that of an atom of the guest's element. Where the host relaxed to a lower state once the guest was taken out, that state is the reference (host_settled_by_eV). The barrier is the path's top over its start, and the top over the element is the sum of those two. Any settling of the glass along the path counts in its top and end. An element's reference is its crystal, relaxed in each functional: α-rhombohedral B. A rate is (kT/h) exp(−barrier/kT), with that prefactor assumed, for a guest that is already at the start. It ignores the hop back, and so is no rate of diffusion. Neighbours lie within 0.45 Å of the sum of the two covalent radii. Charges and volumes are Bader's, and are null where the program warned of unstable basins at or beside the guest, and for Be, whose charges proved erratic. Moments are Hirshfeld's, and in a host that is otherwise no magnet a small one on the cell alone may be an artefact. atoms_near lists those within 3.6 Å of the guest, by their x, y and z from it in Å. band is at the one k-point, and gives each image's distance of the guest from its start in Å, and its energy in eV. Of the other bands, an unfinished one was usually stopped as too high, so its top is no saddle, and one to no well ends under 0.05 eV below its top. band's_warnings are the program's own codes. estimated_change_at_a_relaxed_volume_eV comes from the pressures and the bulk modulus, and isn't included in any value.", "lab_check": "This missed its check. In 16 scored cases in Pd–Cu–Si and Fe–Ni–B glasses, the main method's mean barrier was on average 58% from the measured activation energy of diffusion (as tabulated by Faupel et al., Rev. Mod. Phys., 2003), and too low in all, where our mark was 25%. So these single hops' barriers and rates shouldn't be taken for those of long-range diffusion. Changes between guests in one glass were off by a mean of 0.84 eV, or 95% of their measured size, and 29 of the 45 over 0.3 eV had the right sign. No solution energy was checked.", "known_errors": "Sites differ, so in nitrides and carbides a case's mean solution energy has a standard error of about 0.24 eV (34% of its typical size), and its mean barrier one of 0.23 eV (18%). In other hosts those are 0.16 eV (26%) and 0.18 eV (16%). A missed path leaves a barrier too high, and a missed site leaves a solution energy too high and usually its barrier too low. A settling of the glass that no run exposed counts as binding, and leaves a solution energy too low. The later rounds of the search lowered the first round's top by over 0.1 eV in 161 of 791 voids. In 5% of hops the motion across the top is chiefly the host's, so the barrier of the guest's own step may differ. In 15 cases, a search twice as hard from another seed moved 90 solution energies by a mean of 0.24 eV (31% of their mean size): 22 down and 14 up by over 0.1 eV, and at worst by 2.0. It moved 88 barriers by a mean of 0.29 eV (22% of their mean size): 22 down and 24 up by over 0.1 eV, and at worst by 2.5. It moved those 15 cases' mean barriers by a mean of 0.16 eV (12% of their mean size). Going from the one k-point to the mesh moved 1309 barriers of voids and vacancies by a mean of 0.05 eV (5% of their mean size), and a 3×3×3 mesh then moved 16 voids' barriers by a mean of 0.02 eV (1% of their mean size). VASP's r²SCAN, on the same structures, differed from 23 barriers by a mean of 0.005 eV (0.5% of their mean size). The test of a top's order left 13 voids' barriers unchanged, 12 of them in metallic glasses. Three more, in trial cells of nitrides, gave no comparison, as the repeat found a lower start. No larger cell was tried.", "the_host": {"cells": "3 periodic cells with no surface, chosen from four or five for a low energy and no strong Bragg peak, though so small a cell can be partly ordered or demixed. Learned potentials quenched them from the melt (NEP89, under 1 GPa, at about 10, 40 and 600 K/ps). The learned PET-MAD-S 1.6 annealed each briefly and kept whichever of 270 or more local disturbances, swaps of unlike atoms among them, lowered it, and r²SCAN relaxed it to about zero stress. Such a glass can still settle further, and a deposited film can be more porous, less pure or crystalline.", "atoms_in_a_cell": {"B": 30, "Ru": 78}, "in_r²SCAN_without_spin": {"density_g_cm3": 10.73, "one_cell's_rough_bulk_modulus_GPa": 310, "states_at_the_Fermi_level_per_eV_and_atom": 0.76, "mean_Bader_charges_e": {"B": -0.12, "Ru": 0.05}}}, "over_the_voids": {"solution_energy_eV": {"count": 6, "mean": {"r²SCAN": -0.7, "PBEsol": -0.81, "RPBE": -0.67}, "r²SCAN's_range": [-1.1, -0.24], "r²SCAN's_standard_error": 0.16, "methods'_agreement_beyond_0.05_eV": {"on_each_member's_sign": {"agree": 6, "disagree": 0}, "on_each_pair's_order": {"agree": 12, "disagree": 0, "too_close_to_tell": 3}}}, "barrier_eV": {"count": 6, "mean": {"r²SCAN": 1.04, "PBEsol": 1.12, "RPBE": 0.98}, "r²SCAN's_range": [0.54, 1.5], "r²SCAN's_standard_error": 0.17, "methods'_agreement_beyond_0.05_eV": {"on_each_member's_sign": {"agree": 6, "disagree": 0}, "on_each_pair's_order": {"agree": 13, "disagree": 0, "too_close_to_tell": 2}}}, "top_over_the_element_eV": {"count": 6, "mean": {"r²SCAN": 0.34, "PBEsol": 0.31, "RPBE": 0.31}, "r²SCAN's_range": [0.05, 0.53], "r²SCAN's_standard_error": 0.07, "methods'_agreement_beyond_0.05_eV": {"on_each_member's_sign": {"agree": 5, "disagree": 0, "too_close_to_tell": 1}, "on_each_pair's_order": {"agree": 11, "disagree": 0, "too_close_to_tell": 4}}}}, "voids": [{"cell": 1, "solution_energy_eV": {"r²SCAN": -1.06, "PBEsol": -1.11, "RPBE": -1.0}, "barrier_eV": {"r²SCAN": 1.49, "PBEsol": 1.64, "RPBE": 1.43}, "top_over_the_element_eV": {"r²SCAN": 0.43, "PBEsol": 0.54, "RPBE": 0.44}, "end_over_start_eV": {"r²SCAN": 0.76, "PBEsol": 0.74, "RPBE": 0.73}, "log10_of_the_hop's_rate_per_s": {"100 °C": {"r²SCAN": -7.3, "PBEsol": -9.3, "RPBE": -6.4, "spread": 2.9}, "400 °C": {"r²SCAN": 2.0, "PBEsol": 0.8, "RPBE": 2.4, "spread": 1.6}}, "in_r²SCAN": {"start's_distance_from_the_void_Å": 0.2, "at_the_start": {"neighbours": {"B": {"count": 1, "shortest_Å": 2.05, "mean_Å": 2.05}, "Ru": {"count": 7, "shortest_Å": 2.09, "mean_Å": 2.25}}, "charge_e": -0.15, "volume_Å³": 6.8, "moment_μB": 0.0, "atoms_near": "B 1.78 0.04 1.00; Ru 1.48 -0.58 -1.35; Ru -0.18 0.72 1.98; Ru -2.12 -0.43 0.30; Ru -0.79 0.97 -1.82; Ru 0.53 -1.96 1.01; Ru 1.37 1.86 -0.12; Ru -0.81 -1.88 -1.49; Ru -1.83 2.08 0.53; B -2.39 -0.52 -1.91; B 0.47 -0.18 -3.18; B -2.23 0.21 2.40; B 2.85 1.39 -1.55"}, "host_atoms_displaced_over_1_Å_at_the_start": {}, "rise_in_the_cell's_pressure_on_insertion_GPa": 1.16, "estimated_change_at_a_relaxed_volume_eV": {"solution_energy": -0.01, "barrier": -0.05}, "at_the_top": {"neighbours": {"Ru": {"count": 5, "shortest_Å": 1.9, "mean_Å": 2.11}}, "charge_e": 0.18, "volume_Å³": 6.6, "moment_μB": 0.0, "atoms_near": "Ru 1.60 -0.85 0.57; Ru -1.61 1.00 -0.33; Ru -0.03 -0.51 -2.11; Ru -0.82 -2.05 -0.10; Ru 0.61 1.96 1.13; B -1.45 1.49 1.81; Ru -2.16 -0.57 1.74; Ru 0.14 0.09 2.82; Ru 2.25 0.66 -1.76; B 2.68 1.29 0.46; B -1.62 0.82 -2.53; B 1.20 -2.87 -0.03; B -2.87 -1.51 -0.03; Ru -0.01 2.29 -2.43; B -0.84 -2.01 2.58; B 1.65 -1.46 2.70"}, "moving_most_across_the_top": "the guest", "at_the_end": {"neighbours": {"B": {"count": 1, "shortest_Å": 2.06, "mean_Å": 2.06}, "Ru": {"count": 6, "shortest_Å": 2.06, "mean_Å": 2.16}}, "charge_e": -0.01, "volume_Å³": 6.4, "moment_μB": 0.0}, "jump_Å": 2.53, "neighbours_left_behind": 5, "other_atoms_that_moved_over_1_Å": [], "band": [[0.0, 0.0], [0.5, 0.44], [1.1, 1.21], [1.6, 1.45], [2.1, 1.14], [2.4, 0.88], [2.5, 0.72]], "other_bands'_tops_eV": ["1.45", "1.53", "1.53", "1.52 (to no well)", "1.80 (unfinished)"], "moved_with_spin": false, "rise_in_the_cell's_pressure_from_start_to_top_GPa": 1.09}}, {"cell": 1, "solution_energy_eV": {"r²SCAN": -1.01, "PBEsol": -1.1, "RPBE": -0.93}, "barrier_eV": {"r²SCAN": 1.2, "PBEsol": 1.34, "RPBE": 1.12}, "top_over_the_element_eV": {"r²SCAN": 0.19, "PBEsol": 0.24, "RPBE": 0.19}, "end_over_start_eV": {"r²SCAN": 1.05, "PBEsol": 1.17, "RPBE": 0.99}, "log10_of_the_hop's_rate_per_s": {"100 °C": {"r²SCAN": -3.3, "PBEsol": -5.2, "RPBE": -2.3, "spread": 2.9}, "400 °C": {"r²SCAN": 4.2, "PBEsol": 3.1, "RPBE": 4.7, "spread": 1.6}}, "in_r²SCAN": {"start's_distance_from_the_void_Å": 0.2, "at_the_start": {"neighbours": {"Ru": {"count": 7, "shortest_Å": 2.07, "mean_Å": 2.24}}, "charge_e": -0.04, "volume_Å³": 6.9, "moment_μB": 0.0, "atoms_near": "Ru 0.99 -1.79 -0.32; Ru -0.42 1.27 1.59; Ru 0.68 0.43 -1.96; Ru 2.04 0.96 0.25; Ru -1.96 -1.21 -0.37; Ru -1.55 1.60 -0.80; Ru -0.42 -1.53 1.90; B -2.11 -0.29 1.56; B -0.23 -1.62 -2.34; Ru 2.09 -0.70 2.14; Ru 0.64 3.07 -0.27; B 2.17 -1.10 -2.09; B 1.69 1.64 2.31; Ru -1.68 -0.14 -2.93; B -0.82 1.90 -2.80; B -3.14 0.08 -1.60"}, "host_atoms_displaced_over_1_Å_at_the_start": {}, "rise_in_the_cell's_pressure_on_insertion_GPa": 1.09, "estimated_change_at_a_relaxed_volume_eV": {"solution_energy": -0.01, "barrier": -0.04}, "at_the_top": {"neighbours": {"B": {"count": 1, "shortest_Å": 1.95, "mean_Å": 1.95}, "Ru": {"count": 5, "shortest_Å": 1.98, "mean_Å": 2.14}}, "charge_e": 0.1, "volume_Å³": 6.5, "moment_μB": 0.0, "atoms_near": "B -1.24 0.19 -1.49; Ru 0.38 -1.73 -0.90; Ru 0.31 1.57 1.25; Ru -2.02 0.11 0.53; Ru 0.80 0.72 -2.00; Ru 1.61 -0.80 1.48; B 2.40 0.84 0.34; B 1.31 2.26 -0.54; Ru -1.19 2.35 -0.83; Ru -0.76 -0.44 2.83; Ru -2.22 -1.75 -1.57; Ru 3.01 -0.91 -0.89; B -0.91 1.69 2.95; B 2.01 -2.88 -0.54"}, "moving_most_across_the_top": "the guest", "at_the_end": {"neighbours": {"B": {"count": 2, "shortest_Å": 1.88, "mean_Å": 1.94}, "Ru": {"count": 6, "shortest_Å": 2.06, "mean_Å": 2.24}}, "charge_e": 0.02, "volume_Å³": 6.3, "moment_μB": 0.0}, "jump_Å": 2.66, "neighbours_left_behind": 4, "other_atoms_that_moved_over_1_Å": [], "band": [[0.0, 0.0], [0.1, 0.03], [0.9, 0.91], [1.1, 0.98], [1.7, 1.12], [2.2, 1.2], [2.7, 1.1]], "other_bands'_tops_eV": ["1.46", "1.55", "1.46 (unfinished)", "1.47 (unfinished)", "1.66 (unfinished)"], "moved_with_spin": false, "rise_in_the_cell's_pressure_from_start_to_top_GPa": 1.07}}, {"cell": 2, "solution_energy_eV": {"r²SCAN": -0.3, "PBEsol": -0.44, "RPBE": -0.29}, "barrier_eV": {"r²SCAN": 0.73, "PBEsol": 0.75, "RPBE": 0.65}, "top_over_the_element_eV": {"r²SCAN": 0.43, "PBEsol": 0.31, "RPBE": 0.36}, "end_over_start_eV": {"r²SCAN": 0.3, "PBEsol": 0.37, "RPBE": 0.25}, "log10_of_the_hop's_rate_per_s": {"100 °C": {"r²SCAN": 3.0, "PBEsol": 2.7, "RPBE": 4.2, "spread": 1.5}, "400 °C": {"r²SCAN": 7.7, "PBEsol": 7.5, "RPBE": 8.3, "spread": 0.8}}, "in_r²SCAN": {"start's_distance_from_the_void_Å": 0.3, "at_the_start": {"neighbours": {"B": {"count": 2, "shortest_Å": 1.91, "mean_Å": 1.97}, "Ru": {"count": 7, "shortest_Å": 2.09, "mean_Å": 2.27}}, "charge_e": -0.04, "volume_Å³": 6.4, "moment_μB": 0.0, "atoms_near": "B 0.08 -1.66 0.93; B 1.44 0.37 -1.40; Ru -0.61 0.38 -1.96; Ru 2.00 -0.54 0.53; Ru -1.31 1.59 0.58; Ru -2.05 -0.97 -0.04; Ru -0.05 -0.11 2.36; Ru 0.13 -2.09 -1.13; Ru 1.39 2.09 0.24; B 0.11 2.60 1.90; B -1.85 -1.86 2.12; Ru -2.69 0.08 2.25"}, "host_atoms_displaced_over_1_Å_at_the_start": {}, "rise_in_the_cell's_pressure_on_insertion_GPa": 1.14, "estimated_change_at_a_relaxed_volume_eV": {"solution_energy": -0.01, "barrier": -0.01}, "at_the_top": {"neighbours": {"Ru": {"count": 6, "shortest_Å": 1.98, "mean_Å": 2.19}}, "charge_e": 0.13, "volume_Å³": 6.2, "moment_μB": 0.0, "atoms_near": "Ru -0.44 -1.04 1.63; Ru -1.75 0.97 -0.27; Ru 1.12 1.52 -0.72; Ru 1.49 -1.32 -0.60; B -0.13 1.95 1.03; B -0.33 -2.46 0.01; Ru 1.84 0.39 1.63; Ru -0.54 -0.33 -2.48; Ru -2.28 -1.63 -0.88; B 1.46 -0.33 -2.76; Ru -3.04 -0.69 1.46; Ru -2.09 1.70 2.21; Ru -0.18 -2.88 -2.06; Ru -0.95 2.65 -2.16; B -2.12 -2.61 1.18; Ru 1.91 -2.35 1.92; B 2.80 2.19 0.53"}, "moving_most_across_the_top": "the guest", "at_the_end": {"neighbours": {"B": {"count": 1, "shortest_Å": 1.73, "mean_Å": 1.73}, "Ru": {"count": 6, "shortest_Å": 2.04, "mean_Å": 2.2}}, "charge_e": -0.18, "volume_Å³": 6.7, "moment_μB": 0.0}, "jump_Å": 2.58, "neighbours_left_behind": 6, "other_atoms_that_moved_over_1_Å": [], "band": [[0.0, 0.0], [0.3, 0.1], [0.5, 0.23], [1.2, 0.7], [1.8, 0.59], [2.3, 0.44], [2.6, 0.27]], "other_bands'_tops_eV": ["0.70", "0.70", "1.06", "1.06 (unfinished)", "1.16 (unfinished)"], "moved_with_spin": false, "rise_in_the_cell's_pressure_from_start_to_top_GPa": 0.32}}, {"cell": 2, "solution_energy_eV": {"r²SCAN": -0.24, "PBEsol": -0.34, "RPBE": -0.27}, "barrier_eV": {"r²SCAN": 0.77, "PBEsol": 0.91, "RPBE": 0.8}, "top_over_the_element_eV": {"r²SCAN": 0.53, "PBEsol": 0.57, "RPBE": 0.53}, "end_over_start_eV": {"r²SCAN": 0.71, "PBEsol": 0.88, "RPBE": 0.74}, "log10_of_the_hop's_rate_per_s": {"100 °C": {"r²SCAN": 2.5, "PBEsol": 0.6, "RPBE": 2.1, "spread": 1.9}, "400 °C": {"r²SCAN": 7.4, "PBEsol": 6.3, "RPBE": 7.1, "spread": 1.1}}, "in_r²SCAN": {"start's_distance_from_the_void_Å": 0.2, "at_the_start": {"neighbours": {"B": {"count": 1, "shortest_Å": 1.97, "mean_Å": 1.97}, "Ru": {"count": 7, "shortest_Å": 2.05, "mean_Å": 2.2}}, "charge_e": -0.05, "volume_Å³": 6.0, "moment_μB": 0.0, "atoms_near": "B -1.21 0.35 1.52; Ru 0.18 -1.40 1.49; Ru 0.51 0.64 -1.90; Ru -0.83 -1.65 -1.03; Ru 0.02 2.04 0.71; Ru 2.02 0.42 0.65; Ru -1.97 0.73 -0.58; Ru 1.87 -1.73 -0.85; B -2.41 -1.00 0.80; Ru 0.74 0.65 3.01; B 0.79 -1.60 -2.64; B 2.55 1.19 -1.69; Ru -1.04 2.99 -1.55"}, "host_atoms_displaced_over_1_Å_at_the_start": {}, "rise_in_the_cell's_pressure_on_insertion_GPa": 1.43, "estimated_change_at_a_relaxed_volume_eV": {"solution_energy": -0.02, "barrier": -0.02}, "at_the_top": {"neighbours": {"B": {"count": 2, "shortest_Å": 1.99, "mean_Å": 2.06}, "Ru": {"count": 5, "shortest_Å": 1.96, "mean_Å": 2.15}}, "charge_e": 0.21, "volume_Å³": 6.0, "moment_μB": 0.0, "atoms_near": "Ru 1.05 -1.66 0.01; Ru -0.92 1.33 -1.13; B -0.36 -1.09 -1.63; Ru 0.83 0.89 1.65; B 1.21 1.62 -0.64; Ru -1.84 -1.13 -0.08; Ru 1.39 0.05 -2.18; Ru -1.22 -0.70 2.41; B 2.29 -0.80 1.72; Ru 2.93 0.56 -0.01; Ru -1.18 2.46 1.70; Ru -3.09 1.21 0.39; B 0.06 -3.40 0.86; Ru -1.02 0.06 -3.37; B 3.03 -1.18 -1.38; Ru 0.36 3.53 -0.47"}, "moving_most_across_the_top": "the guest", "at_the_end": {"neighbours": {"B": {"count": 2, "shortest_Å": 1.86, "mean_Å": 1.92}, "Ru": {"count": 6, "shortest_Å": 1.96, "mean_Å": 2.21}}, "charge_e": 0.09, "volume_Å³": 5.9, "moment_μB": 0.0}, "jump_Å": 2.15, "neighbours_left_behind": 4, "other_atoms_that_moved_over_1_Å": [], "band": [[0.0, 0.0], [0.2, 0.1], [0.7, 0.36], [1.1, 0.5], [1.6, 0.73], [1.9, 0.69], [2.1, 0.66]], "other_bands'_tops_eV": ["0.73", "0.94 (unfinished)", "1.11 (unfinished)", "1.11 (unfinished)", "1.11 (unfinished)"], "moved_with_spin": false, "rise_in_the_cell's_pressure_from_start_to_top_GPa": 0.58}}, {"cell": 3, "solution_energy_eV": {"r²SCAN": -0.49, "PBEsol": -0.65, "RPBE": -0.48}, "barrier_eV": {"r²SCAN": 0.54, "PBEsol": 0.5, "RPBE": 0.51}, "top_over_the_element_eV": {"r²SCAN": 0.05, "PBEsol": -0.15, "RPBE": 0.02}, "end_over_start_eV": {"r²SCAN": 0.4, "PBEsol": 0.4, "RPBE": 0.38}, "log10_of_the_hop's_rate_per_s": {"100 °C": {"r²SCAN": 5.6, "PBEsol": 6.2, "RPBE": 6.0, "spread": 0.6}, "400 °C": {"r²SCAN": 9.1, "PBEsol": 9.4, "RPBE": 9.3, "spread": 0.3}}, "host_settled_by_eV": {"r²SCAN": 0.11}, "in_r²SCAN": {"start's_distance_from_the_void_Å": 1.4, "at_the_start": {"neighbours": {"B": {"count": 2, "shortest_Å": 1.8, "mean_Å": 1.86}, "Ru": {"count": 5, "shortest_Å": 2.06, "mean_Å": 2.18}}, "charge_e": 0.0, "volume_Å³": 6.5, "moment_μB": 0.0, "atoms_near": "B 0.09 -1.46 1.05; B 0.70 1.47 1.02; Ru -0.95 0.25 1.81; Ru -0.82 -0.04 -1.91; Ru 1.44 1.20 -1.07; Ru 0.90 -1.78 -0.90; Ru -0.96 2.20 -0.25; Ru -1.78 -2.15 -0.13; B 2.51 1.28 0.78; Ru -3.24 0.20 0.04; Ru 2.99 -0.58 1.74; Ru 1.52 -0.63 -3.10; Ru 0.97 -1.26 3.18; Ru 1.61 -2.92 1.25; Ru 3.36 -0.75 -0.94"}, "host_atoms_displaced_over_1_Å_at_the_start": {"B": 1}, "rise_in_the_cell's_pressure_on_insertion_GPa": 1.02, "estimated_change_at_a_relaxed_volume_eV": {"solution_energy": -0.02, "barrier": 0.0}, "at_the_top": {"neighbours": {"B": {"count": 1, "shortest_Å": 1.86, "mean_Å": 1.86}, "Ru": {"count": 4, "shortest_Å": 2.07, "mean_Å": 2.1}}, "charge_e": 0.08, "volume_Å³": 6.8, "moment_μB": 0.0, "atoms_near": "B 0.44 1.67 0.68; Ru 1.08 -0.10 1.77; Ru 1.51 -0.27 -1.43; Ru -0.84 -1.57 -1.13; Ru -0.45 1.66 -1.27; B -1.96 -1.03 0.59; B -1.30 2.13 0.86; Ru -0.43 -2.50 1.18; Ru -2.67 0.29 -1.30; B 1.15 -2.50 -1.22; Ru -1.15 -0.74 2.91; Ru 2.29 -2.21 0.60; B 2.68 1.53 -1.07; Ru -2.88 0.68 1.45; Ru -0.24 1.89 2.80; Ru -0.51 -0.05 -3.35; Ru 3.47 0.14 0.40"}, "moving_most_across_the_top": "the guest", "at_the_end": {"neighbours": {"B": {"count": 1, "shortest_Å": 1.84, "mean_Å": 1.84}, "Ru": {"count": 4, "shortest_Å": 2.03, "mean_Å": 2.11}}, "charge_e": 0.12, "volume_Å³": 6.9, "moment_μB": 0.0}, "jump_Å": 2.49, "neighbours_left_behind": 5, "other_atoms_that_moved_over_1_Å": ["B 1.3"], "band": [[0.0, 0.0], [0.3, 0.13], [0.7, 0.37], [1.2, 0.32], [1.4, 0.33], [1.4, 0.32], [1.4, 0.32], [1.7, 0.42], [2.1, 0.54], [2.2, 0.49], [2.5, 0.42]], "other_bands'_tops_eV": ["0.61", "1.08", "0.90 (unfinished)", "0.67 (unfinished)"], "moved_with_spin": false, "rise_in_the_cell's_pressure_from_start_to_top_GPa": 0.06}}, {"cell": 3, "solution_energy_eV": {"r²SCAN": -1.1, "PBEsol": -1.23, "RPBE": -1.04}, "barrier_eV": {"r²SCAN": 1.5, "PBEsol": 1.56, "RPBE": 1.37}, "top_over_the_element_eV": {"r²SCAN": 0.4, "PBEsol": 0.33, "RPBE": 0.34}, "end_over_start_eV": {"r²SCAN": 0.9, "PBEsol": 0.89, "RPBE": 0.8}, "log10_of_the_hop's_rate_per_s": {"100 °C": {"r²SCAN": -7.3, "PBEsol": -8.2, "RPBE": -5.7, "spread": 2.5}, "400 °C": {"r²SCAN": 1.9, "PBEsol": 1.4, "RPBE": 2.9, "spread": 1.5}}, "in_r²SCAN": {"start's_distance_from_the_void_Å": 0.1, "at_the_start": {"neighbours": {"Ru": {"count": 8, "shortest_Å": 2.13, "mean_Å": 2.31}}, "charge_e": -0.1, "volume_Å³": 6.8, "moment_μB": 0.0, "atoms_near": "Ru -1.66 1.25 0.45; Ru 1.81 -0.31 1.18; Ru -0.03 -2.19 0.22; Ru -1.44 -0.55 -1.59; Ru 1.21 -0.73 -1.71; Ru 1.05 1.90 -0.56; B -2.02 -0.99 0.57; Ru -0.76 -0.73 2.31; Ru 0.42 1.66 2.10; B -0.41 3.03 0.66; Ru -0.23 1.42 -2.80; B 0.97 -2.14 2.12; B -0.36 -2.32 -2.16; B 2.11 1.21 -2.39"}, "host_atoms_displaced_over_1_Å_at_the_start": {}, "rise_in_the_cell's_pressure_on_insertion_GPa": 0.89, "estimated_change_at_a_relaxed_volume_eV": {"solution_energy": -0.01, "barrier": -0.04}, "at_the_top": {"neighbours": {"B": {"count": 1, "shortest_Å": 1.78, "mean_Å": 1.78}, "Ru": {"count": 5, "shortest_Å": 2.02, "mean_Å": 2.05}}, "charge_e": -0.06, "volume_Å³": 6.3, "moment_μB": 0.0, "atoms_near": "B 0.35 -1.42 -1.03; Ru 0.71 1.43 -1.24; Ru -1.47 -0.33 -1.36; Ru 0.38 1.19 1.61; Ru 1.59 -1.08 0.75; Ru -1.22 -1.28 1.14; B -2.72 0.13 0.48; B -0.23 3.02 0.64; Ru 2.80 1.32 0.45; Ru 0.74 -0.59 -3.01; Ru 0.10 -3.36 -0.25; Ru -1.74 0.41 3.02; Ru -1.28 3.05 -1.29; Ru 0.46 -1.56 3.17; Ru 2.24 -2.37 -1.46"}, "moving_most_across_the_top": "the guest", "at_the_end": {"neighbours": {"B": {"count": 1, "shortest_Å": 1.84, "mean_Å": 1.84}, "Ru": {"count": 4, "shortest_Å": 2.03, "mean_Å": 2.11}}, "charge_e": 0.12, "volume_Å³": 6.9, "moment_μB": 0.0}, "jump_Å": 3.41, "neighbours_left_behind": 7, "other_atoms_that_moved_over_1_Å": [], "band": [[0.0, 0.0], [0.1, 0.14], [0.3, 0.11], [1.3, 0.79], [2.4, 1.12], [2.8, 1.53], [3.0, 1.37], [3.0, 1.31], [3.4, 0.95]], "other_bands'_tops_eV": ["1.53", "1.78", "0.85 (to no well)", "1.78 (unfinished)", "2.10 (unfinished)"], "moved_with_spin": false, "rise_in_the_cell's_pressure_from_start_to_top_GPa": 0.95}}], "run_times": ["a search for paths on the learned potential PET-MAD-S 1.6 (109 atoms): 1,980 s on 16 vCPUs (Intel Xeon).", "r²SCAN relaxations and elastic bands in our DFT code, for a guest in a void, 12 runs (109 atoms): 38 to 98 s each on one H100.", "searches for saddles and their ends with a learned potential, and not DFT, 6 runs (109 atoms): 62 to 110 s each on one shared H100.", "searches for lower electronic states, and single points in r²SCAN, PBEsol and RPBE, in our DFT code, 8 runs (108 to 109 atoms): 31 to 87 s each on one H100.", "r²SCAN relaxation of an element's crystal in our DFT code (12 atoms): 8 s on 8 vCPUs (AMD EPYC).", "PBEsol relaxation of an element's crystal in our DFT code (12 atoms): 7 s on 8 vCPUs (AMD EPYC).", "RPBE relaxation of an element's crystal in our DFT code (12 atoms): 7 s on 8 vCPUs (AMD EPYC).", "searches for lower electronic states, and single points in r²SCAN, PBEsol and RPBE, in our DFT code, 2 runs (108 atoms): 33 to 41 s each on one H200."]}